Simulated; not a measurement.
{"title": "the first reaction of Cl₂ near the Ge–Ge back bond of (*Ge)₂GeCl₂, on Ge(111), with one H on each top Ge atom (after 1 HCl)", "sort": "an etchant's first reaction at a bond", "process": "chemical etching, by neutral molecules or atoms in a vacuum, with no ions, light or solvent", "equation": "the surface + Cl₂(g) → Cl (on a further Ge38) + Cl (on a further Ge52), with the surface's Ge29–Ge38 and Ge45–Ge52 parted, and Ge45–H69 formed", "notation": "A star marks an atom that is bound to the rest of the solid, a dot a dangling bond, and (g) one molecule or atom in the gas.", "surface": "Ge(111), with one H on each top Ge atom. On the reacting Ge atom, Cl took the place of H. The surface had already been through (*Ge)₃GeCl + HCl(g) → (*Ge)₂GeCl₂ + *GeH. Each earlier step gave the lowest such product that a search found, whatever its barrier.", "molecules": ["Cl₂, chlorine"], "method": {"slab": "The slab was cut from the bulk crystal, with 3 bilayers and an H-capped back. The lowest bilayer and its H are held. For this record DFT relaxed all but the 27 held atoms of the slab's 74 (Ge₅₄H₁₈Cl₂), in a periodic cell of 12.00 by 12.00 Å at 120° (1.25 nm²) that is 27.5 Å high. The cell's sides and the held atoms' places were set beforehand, with our DFT code, another plane-wave PAW code.", "dft": "Plane-wave PAW DFT in VASP 6.6.1, with a cutoff of 500 eV, a 2×2 mesh of k-points shifted from Γ by 0.5 and 0.5 of a step, Gaussian smearing of 0.01 eV and a dipole correction. Each gas is one molecule in a box, at the same cutoff. The PAW datasets are VASP's Cl_h, Ge_GW, Ge_d and H_GW, whose projectors are applied in real space on slabs. Of an element's two, the one with the d shell as valence is for its atoms in the bonds that the search named, those that leave, those bound to N, O or F before the step, and a gas's. Structures were converged on r²SCAN+rVV10's own forces, to 0.045 eV/Å unless a doubt says otherwise, by our optimiser, in which a learned potential only chooses the next point. Each energy is then a single point from a fresh start, with its total moment held at a whole number. Where a closed shell on a slab had orbitals that polarise easily, or a narrow gap, a start with opposed moments was tried too, and a triplet if that won, if the gap was narrow or, in r²SCAN+rVV10, if one atom had filled and empty levels close together. A molecule with a small gap was tried at other total moments. Other methods began from r²SCAN+rVV10's moments, and on a slab kept an open shell's total. The lowest state is given, and that search can miss a lower one. The values in HSE06-D3(BJ), rev-vdW-DF2 and RPBE are such single points on r²SCAN+rVV10's structures, and not those methods' own minima or saddles. RPBE has no dispersion term, so can put a state that dispersion binds, as it does a large adsorbed molecule, far too high. Short launches in RPBE start each run, seed its spins, and print the charges of r²SCAN+rVV10's orbitals, which they then hold still. Their energies and forces, of which VASP can warn, aren't used. HSE06's exact exchange is on VASP's coarser grid (PRECFOCK = Fast), which by an estimate puts about 1% of such cases off by 0.02 to 0.05 eV, or over 10% of a small value.", "search": "Paths were searched with the potential PET-MAD (PET-MAD-S 1.6, learned from r²SCAN without spin), with D3(BJ) added. From 5 choices of reacting atoms it relaxed 112 poses with the bonds half made, tried to climb from 19 of them to saddles, and drove the bonds from 10 other starts, and found 8 paths, repeats included. The choices were of these sorts: end on; side on. 5 of the lowest paths were then tried in DFT. The record gives one that runs downhill from the gas if there is one, and otherwise the lowest, preferring those without side reactions. Each saddle has a negative curvature in DFT, and was followed down on both sides. A lower path, or another reaction altogether, may exist. Any barrier between the gas and the path's start wasn't searched for in DFT. Beside those counts, a second search from 38 new starts, with another learned potential, offered DFT two further paths. The path that is given came from it. Paths that begin after some other reaction were refused.", "zero_point_terms": "They are harmonic, from the vibrations of 9 atoms at and around the reacting bonds, with all the others held. DFT's are from central differences of 0.03 Å, which soften the turning of an X–H, so that a free H₂'s or HF's reads up to about 200i cm⁻¹. "}, "known_errors": ["Where 17 saddles from the same search were set against experiments, mostly for small molecules on silicon and metals, r²SCAN+rVV10's energy from the gas was off by 0.38 eV on average (70% of their mean size), and too low in 16. Against seven measured activation energies of eliminations from silanes, halodisilanes and germanes in the gas, r²SCAN+rVV10 with zero-point terms was off by 0.18 eV on average (8%), and missed our mark on the changes between like reactions (0.28 eV off, or about 100% of their mean size). On those molecules ωB97M-V (7%) and CCSD(T) (5%) met our marks. The highest step of one atom's removal didn't predict the measured activation energies of eight whole etches of Si and SiO₂, and missed our mark. Three of those, all by halogens or their atoms, had a stage for which no path to a stable product was found, and the other five were off by 0.8 eV on average (about 80%). These checks, and any counts of repeated searches, are from calculations in our DFT code, another code. The quickest 26 of 28 steps that were searched afresh in both codes had the same sort of outcome, though in one a search found only a part of the path. Their r²SCAN+rVV10 barriers and other energies differed by a mean 0.018 eV (under 2%), and by at most 0.05 eV but for two reaction energies (0.13 and 0.28 eV), whose searches probably found different products. The other 2 weren't compared.", "In a random 44 steps with a whole barrier, a harder search from another seed moved that by a mean 0.04 eV (3%), and lowered no highest saddle by over 0.05 eV, but in two it found only a barrier 0.3 or 0.5 eV (5 or 48%) higher. Of eight with a partial or stray path, it lowered one by 1.05 eV (75% of those barriers' mean). Of 11 with no barrier, it gave a saddle in one. ", "Energies are electronic ones, extrapolated to no smearing, with no zero-point, thermal or entropy terms and no spin–orbit coupling. They hold for this slab and coverage, and the slab's size wasn't varied for this case.", "A surface that earlier steps prepared may not be in its lowest form. ", "Only this bond was searched, so the etchant may react more easily at another. "], "doubts": ["Some of these results are doubtful; see the notes after them."], "reacting_bonds": {"mechanism_searched": "A search for the cleavage of just this bond found no path from the whole etchant and surface. So this one asked only for one Cl–Cl bond's parting beside it, and the equation tells what followed.", "how_the_search_began": "end on", "bonds_to_break": ["Cl75–Cl76"], "pairs_that_the_search_drew_together": ["Ge37–Cl75"]}, "outcome": "One saddle was found on the path.", "values": [{"quantity": "barrier", "definition": "The energy of the saddle less that of the path's start.", "eV": {"r²SCAN+rVV10": 0.58, "HSE06-D3(BJ)": 0.92, "rev-vdW-DF2": 0.33, "RPBE": 0.58}, "agreement": "The slab's 3 methods with dispersion span 0.59 eV, or 102% of r²SCAN+rVV10's value.", "zero_point_term_to_add_eV": {"r²SCAN+rVV10": -0.02}}, {"quantity": "saddle's energy from the gas", "definition": "The energy of the saddle less that of the reactants apart. It's negative where the saddle lies below the gas's level.", "eV": {"r²SCAN+rVV10": 0.27, "HSE06-D3(BJ)": 0.63, "rev-vdW-DF2": -0.01, "RPBE": 0.78}, "agreement": "The slab's 3 methods with dispersion lie on both sides of zero, and span 0.64 eV, or 237% of r²SCAN+rVV10's value. RPBE, without dispersion, has the same sign as r²SCAN+rVV10.", "zero_point_term_to_add_eV": {"r²SCAN+rVV10": -0.02}}, {"quantity": "reverse barrier", "definition": "The energy of the saddle less that of the path's end.", "eV": {"r²SCAN+rVV10": 1.25, "HSE06-D3(BJ)": 1.48, "rev-vdW-DF2": 1.08, "RPBE": 1.19}, "agreement": "The slab's 3 methods with dispersion span 0.40 eV, or 32% of r²SCAN+rVV10's value.", "zero_point_term_to_add_eV": {"r²SCAN+rVV10": -0.02}}, {"quantity": "largest rise", "definition": "Each method's own largest rise from one state to a later one, between the reactants and the products, among the states that it calculated. In r²SCAN+rVV10 it's from the path's start to the saddle.", "eV": {"r²SCAN+rVV10": 0.58, "HSE06-D3(BJ)": 0.92, "rev-vdW-DF2": 0.33, "RPBE": 0.78}, "agreement": "The slab's 3 methods with dispersion span 0.59 eV, or 102% of r²SCAN+rVV10's value.", "zero_point_term_to_add_eV": {"r²SCAN+rVV10": -0.02}}, {"quantity": "adsorption energy", "definition": "The energy of the path's start less that of the reactants apart. It's negative where the gas binds, before it reacts. Only places near the reacting sites were searched.", "eV": {"r²SCAN+rVV10": -0.3, "HSE06-D3(BJ)": -0.28, "rev-vdW-DF2": -0.34, "RPBE": 0.2}, "agreement": "The slab's 3 methods with dispersion agree on the sign, and span 0.06 eV, or 20% of r²SCAN+rVV10's value. RPBE, without dispersion, has the opposite sign to r²SCAN+rVV10.", "zero_point_term_to_add_eV": {"r²SCAN+rVV10": 0.0}}, {"quantity": "reaction energy", "definition": "The energy of the path's end less that of the reactants apart. It's negative where the step releases energy. The product is the minimum in which this path ends, and may not be the lowest.", "eV": {"r²SCAN+rVV10": -0.97, "HSE06-D3(BJ)": -0.84, "rev-vdW-DF2": -1.09, "RPBE": -0.41}, "agreement": "The slab's 3 methods with dispersion agree on the sign, and span 0.25 eV, or 26% of r²SCAN+rVV10's value. RPBE, without dispersion, has the same sign as r²SCAN+rVV10.", "zero_point_term_to_add_eV": {"r²SCAN+rVV10": 0.0}}], "rate_constants": {"about": "log₁₀ of rates in s⁻¹ over one saddle at one site, by harmonic transition-state theory. Each takes its method's energies, and r²SCAN+rVV10's quantum vibrations of the atoms that the zero-point terms cover, with those under 50 cm⁻¹ raised to that. The spread is that of the methods with dispersion. It isn't the whole error, since tunnelling, other paths, anharmonic motion and the other atoms' entropy are left out. None is given where a barrier is too low for the theory, or from a molecule that the method binds by under 3kT. They haven't been checked against measurements, and aren't rates of growth or etching.", "tables": [{"of": "From the gas over the saddle. It's for a free site and an ideal gas at 1 Torr, and holds while adsorbed molecules mostly desorb again. None is given where they would mostly fill the site.", "rates": [{"celsius": 25, "log10_per_second": {"r²SCAN+rVV10": -2.1, "HSE06-D3(BJ)": -8.2, "rev-vdW-DF2": 2.7, "RPBE": -10.7}, "spread_in_decades": 10.9}, {"celsius": 250, "log10_per_second": {"r²SCAN+rVV10": 0.2, "HSE06-D3(BJ)": -3.3, "rev-vdW-DF2": 2.9, "RPBE": -4.7}, "spread_in_decades": 6.2}, {"celsius": 600, "log10_per_second": {"r²SCAN+rVV10": 1.5, "HSE06-D3(BJ)": -0.5, "rev-vdW-DF2": 3.2, "RPBE": -1.4}, "spread_in_decades": 3.7}]}, {"of": "From the path's start over the saddle. The molecule can desorb instead, so this doesn't rank gases by how readily they react.", "rates": [{"celsius": 25, "log10_per_second": {"r²SCAN+rVV10": 3.0, "HSE06-D3(BJ)": -2.7, "rev-vdW-DF2": 7.1, "RPBE": null}, "spread_in_decades": 9.8}, {"celsius": 250, "log10_per_second": {"r²SCAN+rVV10": 7.2, "HSE06-D3(BJ)": 3.9, "rev-vdW-DF2": 9.5, "RPBE": null}, "spread_in_decades": 5.6}, {"celsius": 600, "log10_per_second": {"r²SCAN+rVV10": 9.4, "HSE06-D3(BJ)": 7.5, "rev-vdW-DF2": 10.8, "RPBE": null}, "spread_in_decades": 3.3}]}, {"of": "Backwards from the path's end over the saddle. ", "rates": [{"celsius": 25, "log10_per_second": {"r²SCAN+rVV10": -7.7, "HSE06-D3(BJ)": -11.6, "rev-vdW-DF2": -5.0, "RPBE": -6.7}, "spread_in_decades": 6.6}, {"celsius": 250, "log10_per_second": {"r²SCAN+rVV10": 1.4, "HSE06-D3(BJ)": -0.8, "rev-vdW-DF2": 3.0, "RPBE": 2.0}, "spread_in_decades": 3.8}, {"celsius": 600, "log10_per_second": {"r²SCAN+rVV10": 6.3, "HSE06-D3(BJ)": 5.0, "rev-vdW-DF2": 7.2, "RPBE": 6.6}, "spread_in_decades": 2.2}]}]}, "notes": ["In HSE06-D3(BJ) the atoms' moments differ much from r²SCAN+rVV10's in the saddle.", "HSE06-D3(BJ)'s values, and any that build on them, are less sure for the saddle, where r²SCAN+rVV10's gap is under 0.3 eV, since exact exchange on so few k-points can open a false gap."], "states": {"about": "All of these are r²SCAN+rVV10's, unless a key names another method. An atom's number is its place in the cell, and a bonded neighbour is any atom within about 1.3 times the sum of the covalent radii, which at a saddle can be a mere contact. Energies count from the surface before the step, with any arriving gas far away. An imaginary wavenumber is from DFT's curvature along a direction that the optimiser's model gave, so its size is roughly a lower limit. Stiff vibrations are the harmonic ones above 1300 cm⁻¹, of the atoms around the reacting bonds alone. A slab's gap and edges are those of the whole thin slab at its k-points, surface states and underside included, so they aren't the material's own. Those points omit Γ, so they can overstate even the slab's gap, and serve only to compare states. Where a molecule has no bound empty level, its LUMO is a state of its box. The dipole is the whole cell's, and is positive where its positive end is on top. Bader's charges are left out where their basins were doubtful, and on a slab with covalent bonds between like atoms, where their signs can mislead. Hirshfeld's are on another scale, and are usually several times smaller. ", "in_order": [{"state": "the surface before the step", "is": "a minimum", "stiff_vibrations_per_cm": [2080, 2115], "bonded_neighbours_Å": {"Ge37": "Ge47 2.43, Ge52 2.44, Ge46 2.49, Ge28 2.49"}, "hirshfeld_charges_e": {"Ge37": 0.01}, "gap_eV": {"r²SCAN+rVV10": 1.52, "HSE06-D3(BJ)": 1.87}, "band_edges_from_the_vacuum_eV": {"r²SCAN+rVV10": {"highest_filled": -5.22, "lowest_empty": -3.7}, "HSE06-D3(BJ)": {"highest_filled": -5.4, "lowest_empty": -3.53}}, "dipole_e_Å": -0.34}, {"state": "the arriving gas", "is": "a molecule of Cl₂", "lengths_Å": {"Cl75–Cl76": 1.99}, "bonded_neighbours_Å": {"Cl75": "Cl76 1.99", "Cl76": "Cl75 1.99"}, "hirshfeld_charges_e": {"Cl75": 0.0, "Cl76": 0.0}, "homo_lumo_gap_eV": {"r²SCAN+rVV10": 3.5, "HSE06-D3(BJ)": 4.8}}, {"state": "the path's start", "is": "a minimum", "energy_eV": -0.3, "lengths_Å": {"Cl75–Cl76": 2.05, "Ge37–Cl75": 3.89}, "stiff_vibrations_per_cm": [1892, 2109], "bonded_neighbours_Å": {"Ge37": "Ge47 2.43, Ge52 2.44, Ge46 2.48, Ge28 2.50", "Cl75": "Cl76 2.05", "Cl76": "Cl75 2.05"}, "hirshfeld_charges_e": {"Ge37": 0.01, "Cl75": 0.04, "Cl76": -0.03}, "gap_eV": {"r²SCAN+rVV10": 1.02, "HSE06-D3(BJ)": 1.59}, "dipole_e_Å": -0.48}, {"state": "the saddle", "is": "a saddle", "energy_eV": 0.27, "lengths_Å": {"Cl75–Cl76": 2.55, "Ge37–Cl75": 3.39}, "stiff_vibrations_per_cm": [2055, 2142], "bonded_neighbours_Å": {"Ge37": "Ge47 2.46, Ge52 2.48, Ge46 2.48, Ge28 2.50", "Cl75": "Ge52 2.42", "Cl76": "none"}, "hirshfeld_charges_e": {"Ge37": 0.03, "Cl75": -0.05, "Cl76": -0.23}, "gap_eV": {"r²SCAN+rVV10": 0.24, "HSE06-D3(BJ)": 0.25}, "dipole_e_Å": -0.98, "other_bonds_since_the_reactants": "Ge52–Cl75 formed"}, {"state": "the path's end", "is": "a minimum", "energy_eV": -0.97, "lengths_Å": {"Cl75–Cl76": 3.82, "Ge37–Cl75": 3.88}, "stiff_vibrations_per_cm": [1657, 2088], "bonded_neighbours_Å": {"Ge37": "Ge52 2.43, Ge47 2.43, Ge46 2.48, Ge28 2.50", "Cl75": "Ge52 2.17", "Cl76": "Ge38 2.26"}, "hirshfeld_charges_e": {"Ge37": 0.01, "Cl75": -0.09, "Cl76": -0.19}, "gap_eV": {"r²SCAN+rVV10": 0.82, "HSE06-D3(BJ)": 1.18}, "dipole_e_Å": -0.57, "other_bonds_since_the_reactants": "Ge38–Cl76, Ge45–H69 and Ge52–Cl75 formed, and Ge29–Ge38 and Ge45–Ge52 parted"}]}, "structures": {"about": "Positions in Å of the reacting groups and the atoms that hold them, with the vacuum along +z. The minima and saddles are r²SCAN+rVV10's. The slab is periodic in its plane, so two bonded atoms may be printed a cell apart.", "the path's start": "Ge28 2.04 8.05 11.71; Ge37 1.90 8.07 14.20; Ge38 -0.04 11.51 14.09; Ge46 3.39 6.57 15.50; Ge47 1.98 10.40 14.91; Ge52 -0.15 6.90 14.80; Cl75 -0.15 8.64 17.45; Cl76 -0.08 10.36 18.57", "the saddle": "Ge28 2.03 8.04 11.72; Ge37 1.95 8.04 14.22; Ge38 -0.04 11.48 14.17; Ge46 3.42 6.53 15.53; Ge47 1.99 10.38 14.97; Ge52 -0.19 7.10 15.06; Cl75 -0.09 8.74 16.83; Cl76 -0.14 11.07 17.88", "the path's end": "Ge28 1.99 8.08 11.65; Ge37 2.02 8.13 14.16; Ge38 -0.06 11.50 15.30; Ge46 3.39 6.51 15.45; Ge47 2.11 10.36 15.12; Ge52 -0.17 7.42 14.94; Cl75 -0.55 7.74 17.04; Cl76 -0.15 11.50 17.55"}, "notes_on_the_results": {"doubts": ["By the path's end, Ge29–Ge38 and Ge45–Ge52 parted too. The search didn't ask for that, and the energies include it.", "Another proposed path, which might be lower, came to nothing in DFT. It reacted in another way first."]}, "run_times": ["r²SCAN+rVV10 relaxation in VASP, with the learned potential PET-MAD choosing the steps (72 atoms): 1,127 s on 16 vCPUs (AMD EPYC).", "r²SCAN+rVV10 single point in VASP, after a rough start in RPBE, 12 runs (72 to 76 atoms): 245 to 1,587 s each on 32 vCPUs (AMD EPYC, Intel Xeon).", "search for the lowest product with the learned potential PET-MAD and D3(BJ), 2 runs (74 to 76 atoms): 160 to 177 s each on 16 vCPUs (AMD EPYC, Intel Xeon).", "r²SCAN+rVV10 relaxation in VASP, with the learned potential PET-MAD choosing the steps, 8 runs (72 to 76 atoms): 502 to 1,440 s each on 32 vCPUs (AMD EPYC, Intel Xeon).", "r²SCAN+rVV10 relaxation of a molecule in VASP, with the learned potential PET-MAD choosing the steps, 2 runs (2 atoms): 57 to 92 s each on 8 vCPUs (AMD EPYC).", "r²SCAN+rVV10 single point of a molecule in VASP, after a rough start in RPBE, 2 runs (2 atoms): 91 to 130 s each on 8 vCPUs (AMD EPYC).", "relaxations with the learned potential PET-MAD and D3(BJ) (74 atoms): 154 s on 8 vCPUs (AMD EPYC).", "search for the step's paths with the learned potential PET-MAD and D3(BJ), 2 runs (76 atoms): 1,514 to 3,364 s each on 16 vCPUs (AMD EPYC).", "starts for a second search with the learned potential PET-MAD and D3(BJ), 2 runs (76 atoms): 305 to 310 s each on 8 vCPUs (AMD EPYC).", "searches for saddles and their ends with a learned potential, and not DFT, 2 runs (76 atoms): 84 to 121 s each on one shared H100.", "single points on a second search's paths with the learned potential PET-MAD and D3(BJ) (76 atoms): 32 s on 4 vCPUs (Intel Xeon).", "r²SCAN+rVV10 search for saddles and their ends in VASP, with the learned potential PET-MAD choosing the steps (76 atoms): 16,482 s on 32 vCPUs (Intel Xeon).", "rev-vdW-DF2 single point of a molecule in VASP, after a rough start in RPBE (2 atoms): 137 s on 8 vCPUs (AMD EPYC).", "RPBE single point of a molecule in VASP, after a rough start in RPBE (2 atoms): 50 s on 8 vCPUs (AMD EPYC).", "HSE06-D3(BJ) single point of a molecule in VASP, after a rough start in RPBE (2 atoms): 31 s on 8 vCPUs (AMD EPYC).", "rev-vdW-DF2 single point in VASP, after a rough start in RPBE, 4 runs (74 to 76 atoms): 254 to 3,223 s each on 16 vCPUs (AMD EPYC, Intel Xeon).", "RPBE single point in VASP, after a rough start in RPBE, 4 runs (74 to 76 atoms): 195 to 1,286 s each on 16 vCPUs (AMD EPYC, Intel Xeon).", "HSE06-D3(BJ) single point in VASP, after a rough start in RPBE, 4 runs (74 to 76 atoms): 813 to 31,685 s each on 32 vCPUs (AMD EPYC).", "r²SCAN+rVV10 force constants by finite differences in VASP, 4 runs (74 to 76 atoms): 4,706 to 7,517 s each on 32 vCPUs (AMD EPYC, Intel Xeon).", "r²SCAN+rVV10 force constants by finite differences in VASP (2 atoms): 271 s on 8 vCPUs (AMD EPYC).", "search for open lines to the bond with the learned potential PET-MAD and D3(BJ) (76 atoms): 324 s on 16 vCPUs (AMD EPYC)."]}